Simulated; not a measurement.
{"fragment": "Al(Me-amd)", "formula": "AlC4H9N2", "covered_by": "Al*, 16 in the cell, or 10.9 a nm²", "abbreviations": {"Me-amd": "N,N'-dimethylacetamidinate, C4H9N2"}, "face": "θ-CuAl₂(001)", "about": "Part of a network of reactions for the thermal atomic layer deposition of CuAl2 on itself. The slab was cut from the crystal at rev-vdW-DF2's lattice (a = 6.044, c = 4.870 Å), and is 7.1 Å thick, with its lowest 55% of atoms held and Al outermost. In rev-vdW-DF2 it had the lowest surface energy of 29 endings of 9 low-index faces that aren't polar, each in its smallest cell, at chemical potentials midway between those of the film's equilibria with its two neighbouring solids. In rev-vdW-DF2's tests of this slab with Cl, CO and an adatom, a finer k-mesh than the energies' moved an energy of adsorption by up to 0.07 eV (5.8%), a wider cell (where the site was the same) by 0.02 eV (1.8%), and more held layers by 0.10 eV (8.0%), where the percentages are of those energies' mean size. The film is taken to be this form of the crystal, though it may grow in another, or be amorphous.", "method": "Plane-wave PAW DFT in our DFT code. rev-vdW-DF2 made the structures and vibrations, from starts that learned potentials proposed, and r²SCAN+rVV10, optB88-vdW and RPBE are single points on those structures. optB88-vdW is close kin to rev-vdW-DF2, so their agreement shows little. RPBE has no dispersion, so it binds large fragments too weakly, to the slab and to each other. A star marks what is adsorbed. Energies are electronic, with no zero-point energy unless they say so. PET-MAD ran with D3 dispersion. The slab is Al64Cu24, with its lowest 48 atoms held, in a cell of 1.46 nm² by 27.5 Å, with a dipole correction. Its k-mesh is 3×3 for structures and 3×3 for energies, which are extrapolated from a Gaussian smearing of 0.2 eV. Each energy had a search for lower electronic states. rev-vdW-DF2's also tested for a magnet, and the other methods have spin only where it found one. In a bond or a structure the slab's atoms are marked (s) and the layer's (l), and z is from the slab's highest atom under the layer alone. Atoms count as bonded within 1.22 times the sum of their covalent radii plus 0.1 Å, and hollows of different stacking aren't told apart. Wavenumbers are with the slab held still, so by the reduced mass the stretch of a bond to one of its atoms is too low, by up to about half where that atom is much the lighter. The layer is held still too, so the stretch of a heavy atom's bond to one of its light atoms can be several times too low. The layer serves as the surface. Its atoms stay near their places in the lowest arrangement found in which all touch the slab, and none of the slab's moves by over about 1.8 Å. Each energy is taken against that layer alone. Whatever the equation names is added to the whole layer. Whether such a layer would form, or last at a process's temperature, isn't tested here.", "the_layer_alone_in_rev-vdW-DF2": {"copies_by_their_bonds": {"Al to 4 Al and 1 Cu": 8, "Al to 2 Al": 4, "Al to 1 Al": 2, "Al to 3 Al": 2}, "contacts_of_bonding_length_between_copies": {"Al–Al": 25}}, "known_errors": ["Against 9 binding energies of H, O and small molecules on Ru, Rh and Ir, derived from measurements, the mean absolute error was 0.33 eV (29% of the mean size) in rev-vdW-DF2, 0.49 (43%) in r²SCAN+rVV10, 0.33 (29%) in optB88-vdW and 0.29 (25%) in RPBE. In rev-vdW-DF2, all of them were too strong. RPBE's error is mostly that of NH₃ and two alkanes, which it binds too weakly or not at all. In rev-vdW-DF2, 7 differences between them of over 0.2 eV (0.61 on average) were 25% off, and 100% had the right sign. So rev-vdW-DF2 missed our pass mark (0.2 eV and 25%, with differences under 50% off and 85% right in sign). Trends between faces are barely tested. No measured case had a halogen, a precursor or a large ligand, or was on Mo or a compound.", "In all 26 whole reactions that were checked against tabulated enthalpies (of metal halides, carbonyls and RuO₄), all four methods put the way from the gaseous precursor to the film too far uphill, by a mean 1.6 to 1.9 eV a molecule (47% to 57% of the mean size). Their spread doesn't show this error, and how it's shared among the steps is unknown.", "That check is of clean faces. Among spectators only two values were checked, water's binding among O on Ru and CO's barrier to burning among O on Rh (with 0.44 of a layer, against the measured 0.5), and the mean absolute error was 0.18 eV (20% of the mean size) in rev-vdW-DF2, 0.33 (37%) in r²SCAN+rVV10, 0.18 (21%) in optB88-vdW and 0.27 (30%) in RPBE. These are too few for a pass.", "A lower arrangement may exist. A fragment that is no step's reactant has seldom had such a start.", "Of 161 random states and tops on covered faces, a search twice as long from another seed found one lower by over 0.1 eV for 29 (18%), by 1.12 eV at most, and only a higher one for 25. It found one for 1 of the 2 that had none.", "In 14 random cases with no spin in the narrower cells, VASP's r²SCAN+rVV10 gave the saddles' heights over their two ends within 0.008 eV of this program's on average (1.0% of their mean size), and 0.04 eV at worst."], "search": "The learned potential PET-MAD relaxed 112 starts, and then 96 changes to the lowest. Another learned potential relaxed the lowest again, with more starts. DFT relaxed 4 of the proposed structures.", "reaction": "Al(solid) + 4 CH4(g) + 2 NH3(g) → Al(Me-amd)* + 6.5 H2(g)", "its_energy_eV": {"covered": {"rev-vdW-DF2": 2.46, "r²SCAN+rVV10": 2.76, "optB88-vdW": 2.3, "RPBE": 3.98, "range": "1.68 eV, 58% of their mean size (0.46 eV without RPBE)", "signs": "agree"}, "clean": {"rev-vdW-DF2": 2.73, "r²SCAN+rVV10": 3.33, "optB88-vdW": 2.43, "RPBE": 4.93}}, "rise_from_the_clean_face_eV": {"rev-vdW-DF2": -0.27, "r²SCAN+rVV10": -0.58, "optB88-vdW": -0.13, "RPBE": -0.94, "range": "0.81 eV, 169% of their mean size (0.45 eV without RPBE)", "signs": "agree"}, "in_rev-vdW-DF2": {"bonded": "Al to 6 Al; N to 1 Al", "bonded_on_the_clean_face": "Al to 4 Al and 1 Cu; N to 1 Al; C to 1 Al; N to 2 Al", "bonds_to_the_slab_Å": {"Al1–Al(l)": [2.66, 2.7, 2.71, 2.73, 2.78], "Al1–Al(s)": [3.13], "N12–Al(l)": [1.93]}, "own_bonds_Å": {"Al1–N6": 1.94, "C2–N6": 1.47, "N6–C7": 1.34, "C7–C8": 1.51, "C7–N12": 1.34, "N12–C13": 1.47}, "bader_charge_e": -0.21, "bader_charges_e": {"Al1": 0.69, "C2": 0.33, "N6": -1.36, "C7": 1.02, "C8": 0.01, "N12": -1.36, "C13": 0.33}, "work_function_eV": {"the_layer_alone": 4.33, "with_it": 3.19}, "structure_Å": "Al1 0.00 0.00 2.73; C2 0.21 1.12 5.39; H3 -0.70 1.44 5.93; H4 0.44 1.91 4.67; H5 1.05 1.06 6.10; N6 0.01 -0.13 4.67; C7 -0.08 -1.28 5.36; C8 -0.07 -1.23 6.87; H9 0.96 -1.26 7.24; H10 -0.54 -0.31 7.24; H11 -0.60 -2.09 7.30; N12 -0.16 -2.46 4.73; C13 -0.22 -3.69 5.52; H14 -0.17 -4.55 4.83; H15 -1.16 -3.78 6.09; H16 0.64 -3.78 6.21; Al(s) -0.72 0.82 -0.20; Al(l) -0.13 -2.72 2.82; Al(l) 1.68 1.60 1.43; Al(l) -1.17 2.34 2.06; Al(l) 2.13 -1.59 1.92; Al(l) -1.95 -1.31 1.38"}, "doubts": ["Some of these results are doubtful; see the notes after them."], "notes_on_the_results": {"doubts": ["Al(Me-amd)* moves distant atoms of the slab or the layer by up to 0.42 Å, so its energy may include a change of the face itself."]}, "run_times": ["a search for a fragment's layers with the learned potential PET-MAD (116 atoms): 3,541 s on 16 vCPUs (AMD EPYC).", "anneals by molecular dynamics, and relaxations with a learned potential, and not DFT (104 atoms): 121 s on one shared H100.", "relaxations with a learned potential, and not DFT, 2 runs (104 to 120 atoms): 1 to 40 s each on one shared H100.", "rev-vdW-DF2 relaxation of a slab in our DFT code, 9 runs (104 to 120 atoms): 73 to 1,092 s each on 16 vCPUs (AMD EPYC, Intel Xeon).", "rev-vdW-DF2 single point on a slab in our DFT code, with a search for lower electronic states, 4 runs (104 to 120 atoms): 44 to 460 s each on 16 vCPUs (AMD EPYC).", "a search for a fragment's poses with the learned potential PET-MAD (120 atoms): 909 s on 16 vCPUs (Intel Xeon).", "r²SCAN+rVV10 single point on a slab in our DFT code, with a search for lower electronic states, 2 runs (104 to 120 atoms): 231 to 426 s each on 16 vCPUs (Intel Xeon).", "optB88-vdW single point on a slab in our DFT code, with a search for lower electronic states, 2 runs (104 to 120 atoms): 81 to 100 s each on 16 vCPUs (AMD EPYC, Intel Xeon).", "RPBE single point on a slab in our DFT code, with a search for lower electronic states, 2 runs (104 to 120 atoms): 47 to 89 s each on 16 vCPUs (AMD EPYC, Intel Xeon).", "rev-vdW-DF2 force constants of an adsorbate by finite differences in our DFT code, 3 runs (120 atoms): 1,086 to 1,674 s each on 16 vCPUs (AMD EPYC, Intel Xeon)."]}